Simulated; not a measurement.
{"series": "A molecule breaks one of a surface atom's bonds (the proton's relay: none; the surface: Si(111), with one F on each top Si atom; the site: 1; the bond: to *Si (a back bond); the atom's end groups: F₃; the atom's bonds to the solid: 1; the earlier steps: 2 × F₂)", "what_changes": "the etchant", "about": "These values are gathered from the members' own records, and the series may have further members that aren't given here. A pair of members is compared in the methods that have both. The methods disagree on it if two put it in opposite orders, each by more than any stated margin, and it's otherwise too close to tell if one is within that margin. Signs are counted likewise. A percentage is null where the mean size is within the margin. Agreement between methods doesn't show that they're right.", "quantities": [{"quantity": "the barrier from the lowest earlier minimum on the surface to the saddle, in eV", "methods_and_checks": ["Plane-wave PAW DFT on slabs in VASP 6.6.1, with no zero-point terms. A learned potential proposed the structures, r²SCAN+rVV10 converged them, and any other method is a single point on those. Where 17 saddles from the same search were set against experiments, mostly for small molecules on silicon and metals, r²SCAN+rVV10's energy from the gas was off by 0.38 eV on average (70% of their mean size), and too low in 16. Against seven measured activation energies of eliminations from silanes, halodisilanes and germanes in the gas, r²SCAN+rVV10 with zero-point terms was off by 0.18 eV on average (8%), and missed our mark on the changes between like reactions (0.28 eV off, or about 100% of their mean size). On those molecules ωB97M-V (7%) and CCSD(T) (5%) met our marks. The highest step of one atom's removal didn't predict the measured activation energies of eight whole etches of Si and SiO₂, and missed our mark. Three of those, all by halogens or their atoms, had a stage for which no path to a stable product was found, and the other five were off by 0.8 eV on average (about 80%). These checks, and any counts of repeated searches, are from calculations in our DFT code, another code. The quickest 26 of 28 steps that were searched afresh in both codes had the same sort of outcome, though in one a search found only a part of the path. Their r²SCAN+rVV10 barriers and other energies differed by a mean 0.018 eV (under 2%), and by at most 0.05 eV but for two reaction energies (0.13 and 0.28 eV), whose searches probably found different products. The other 2 weren't compared. RPBE has no dispersion term, so can put a state that dispersion binds, as it does a large adsorbed molecule, far too high. The methods' agreement is therefore also counted without it."], "members": [{"member": "Br₂", "note": "Its own record lists a doubt. A search for the etchant's first reaction there has a record of its own. In the surface before the step F74 lies 2.4 Å under Si46, where it may not get directly from the gas. Earlier steps left its group in a pit, and the value includes the relief of any strain there. Its molecule's second half binds only later, and may well land elsewhere.", "r²SCAN+rVV10": 1.26, "HSE06-D3(BJ)": 1.42, "rev-vdW-DF2": 1.11, "RPBE": 1.47}, {"member": "Cl₂", "note": "No path was found. A search for the etchant's first reaction there has a record of its own. In the surface before the step F74 lies 2.4 Å under Si46, where it may not get directly from the gas. Earlier steps left its group in a pit, and the value includes the relief of any strain there."}, {"member": "HCl", "note": "Its own record lists a doubt. In the surface before the step F74 lies 2.4 Å under Si46, where it may not get directly from the gas. Earlier steps left its group in a pit, and the value includes the relief of any strain there. The surface after the step has H78 on the far side of Si43 from the bond that parted.", "r²SCAN+rVV10": 1.57, "HSE06-D3(BJ)": 1.75, "rev-vdW-DF2": 1.46, "RPBE": 1.83}, {"member": "H₂O", "note": "Its own record lists a doubt. In the surface before the step F74 lies 2.4 Å under Si46, where it may not get directly from the gas. Earlier steps left its group in a pit, and the value includes the relief of any strain there.", "r²SCAN+rVV10": 0.58, "HSE06-D3(BJ)": 0.5, "rev-vdW-DF2": 0.5}]}, {"quantity": "the largest rise on the whole way from the reactants to the products, any desorption included, in eV", "methods_and_checks": ["Plane-wave PAW DFT on slabs in VASP 6.6.1, with no zero-point terms. A learned potential proposed the structures, r²SCAN+rVV10 converged them, and any other method is a single point on those. Where 17 saddles from the same search were set against experiments, mostly for small molecules on silicon and metals, r²SCAN+rVV10's energy from the gas was off by 0.38 eV on average (70% of their mean size), and too low in 16. Against seven measured activation energies of eliminations from silanes, halodisilanes and germanes in the gas, r²SCAN+rVV10 with zero-point terms was off by 0.18 eV on average (8%), and missed our mark on the changes between like reactions (0.28 eV off, or about 100% of their mean size). On those molecules ωB97M-V (7%) and CCSD(T) (5%) met our marks. The highest step of one atom's removal didn't predict the measured activation energies of eight whole etches of Si and SiO₂, and missed our mark. Three of those, all by halogens or their atoms, had a stage for which no path to a stable product was found, and the other five were off by 0.8 eV on average (about 80%). These checks, and any counts of repeated searches, are from calculations in our DFT code, another code. The quickest 26 of 28 steps that were searched afresh in both codes had the same sort of outcome, though in one a search found only a part of the path. Their r²SCAN+rVV10 barriers and other energies differed by a mean 0.018 eV (under 2%), and by at most 0.05 eV but for two reaction energies (0.13 and 0.28 eV), whose searches probably found different products. The other 2 weren't compared. RPBE has no dispersion term, so can put a state that dispersion binds, as it does a large adsorbed molecule, far too high. The methods' agreement is therefore also counted without it."], "members": [{"member": "Br₂", "note": "Its own record lists a doubt. A search for the etchant's first reaction there has a record of its own. In the surface before the step F74 lies 2.4 Å under Si46, where it may not get directly from the gas. Earlier steps left its group in a pit, and the value includes the relief of any strain there. Its molecule's second half binds only later, and may well land elsewhere.", "r²SCAN+rVV10": 1.26, "HSE06-D3(BJ)": 1.42, "rev-vdW-DF2": 1.11, "RPBE": 1.63}, {"member": "Cl₂", "note": "No path was found. A search for the etchant's first reaction there has a record of its own. In the surface before the step F74 lies 2.4 Å under Si46, where it may not get directly from the gas. Earlier steps left its group in a pit, and the value includes the relief of any strain there."}, {"member": "HCl", "note": "Its own record lists a doubt. In the surface before the step F74 lies 2.4 Å under Si46, where it may not get directly from the gas. Earlier steps left its group in a pit, and the value includes the relief of any strain there. The surface after the step has H78 on the far side of Si43 from the bond that parted.", "r²SCAN+rVV10": 1.57, "HSE06-D3(BJ)": 1.75, "rev-vdW-DF2": 1.46, "RPBE": 2.13}, {"member": "H₂O", "note": "Its own record lists a doubt. In the surface before the step F74 lies 2.4 Å under Si46, where it may not get directly from the gas. Earlier steps left its group in a pit, and the value includes the relief of any strain there.", "r²SCAN+rVV10": 0.58, "HSE06-D3(BJ)": 0.5, "rev-vdW-DF2": 0.56, "RPBE": 0.73}], "agreement": {"margin": 0.03, "all methods but RPBE": {"on_each_member's_sign": {"agree": 3, "disagree": 0}, "on_each_pair's_order": {"agree": 3, "disagree": 0}}, "all methods": {"on_each_member's_sign": {"agree": 3, "disagree": 0}, "on_each_pair's_order": {"agree": 3, "disagree": 0}}, "HSE06-D3(BJ) against r²SCAN+rVV10": {"on_each_member's_sign": {"agree": 3, "disagree": 0}, "on_each_pair's_order": {"agree": 3, "disagree": 0}, "mean_difference": 0.0867, "mean_absolute_difference_as_percent_of_the_mean_size": 12.3, "mean_absolute_difference_in_changes_between_members_as_percent_of_their_mean_size": 26.3}, "rev-vdW-DF2 against r²SCAN+rVV10": {"on_each_member's_sign": {"agree": 3, "disagree": 0}, "on_each_pair's_order": {"agree": 3, "disagree": 0}, "mean_difference": -0.0933, "mean_absolute_difference_as_percent_of_the_mean_size": 8.2, "mean_absolute_difference_in_changes_between_members_as_percent_of_their_mean_size": 13.1}, "RPBE against r²SCAN+rVV10": {"on_each_member's_sign": {"agree": 3, "disagree": 0}, "on_each_pair's_order": {"agree": 3, "disagree": 0}, "mean_difference": 0.36, "mean_absolute_difference_as_percent_of_the_mean_size": 31.7, "mean_absolute_difference_in_changes_between_members_as_percent_of_their_mean_size": 41.4}}}, {"quantity": "the saddle's energy from the gas, in eV", "methods_and_checks": ["Plane-wave PAW DFT on slabs in VASP 6.6.1, with no zero-point terms. A learned potential proposed the structures, r²SCAN+rVV10 converged them, and any other method is a single point on those. Where 17 saddles from the same search were set against experiments, mostly for small molecules on silicon and metals, r²SCAN+rVV10's energy from the gas was off by 0.38 eV on average (70% of their mean size), and too low in 16. Against seven measured activation energies of eliminations from silanes, halodisilanes and germanes in the gas, r²SCAN+rVV10 with zero-point terms was off by 0.18 eV on average (8%), and missed our mark on the changes between like reactions (0.28 eV off, or about 100% of their mean size). On those molecules ωB97M-V (7%) and CCSD(T) (5%) met our marks. The highest step of one atom's removal didn't predict the measured activation energies of eight whole etches of Si and SiO₂, and missed our mark. Three of those, all by halogens or their atoms, had a stage for which no path to a stable product was found, and the other five were off by 0.8 eV on average (about 80%). These checks, and any counts of repeated searches, are from calculations in our DFT code, another code. The quickest 26 of 28 steps that were searched afresh in both codes had the same sort of outcome, though in one a search found only a part of the path. Their r²SCAN+rVV10 barriers and other energies differed by a mean 0.018 eV (under 2%), and by at most 0.05 eV but for two reaction energies (0.13 and 0.28 eV), whose searches probably found different products. The other 2 weren't compared. RPBE has no dispersion term, so can put a state that dispersion binds, as it does a large adsorbed molecule, far too high. The methods' agreement is therefore also counted without it."], "members": [{"member": "Br₂", "note": "Its own record lists a doubt. A search for the etchant's first reaction there has a record of its own. In the surface before the step F74 lies 2.4 Å under Si46, where it may not get directly from the gas. Earlier steps left its group in a pit, and the value includes the relief of any strain there. Its molecule's second half binds only later, and may well land elsewhere.", "r²SCAN+rVV10": 1.02, "HSE06-D3(BJ)": 1.16, "rev-vdW-DF2": 0.9, "RPBE": 1.63}, {"member": "Cl₂", "note": "No path was found. A search for the etchant's first reaction there has a record of its own. In the surface before the step F74 lies 2.4 Å under Si46, where it may not get directly from the gas. Earlier steps left its group in a pit, and the value includes the relief of any strain there."}, {"member": "HCl", "note": "Its own record lists a doubt. In the surface before the step F74 lies 2.4 Å under Si46, where it may not get directly from the gas. Earlier steps left its group in a pit, and the value includes the relief of any strain there. The surface after the step has H78 on the far side of Si43 from the bond that parted.", "r²SCAN+rVV10": 1.45, "HSE06-D3(BJ)": 1.68, "rev-vdW-DF2": 1.36, "RPBE": 2.13}, {"member": "H₂O", "note": "Its own record lists a doubt. In the surface before the step F74 lies 2.4 Å under Si46, where it may not get directly from the gas. Earlier steps left its group in a pit, and the value includes the relief of any strain there.", "r²SCAN+rVV10": 0.14, "HSE06-D3(BJ)": 0.19, "rev-vdW-DF2": 0.13, "RPBE": 0.73}], "agreement": {"margin": 0.03, "all methods but RPBE": {"on_each_member's_sign": {"agree": 3, "disagree": 0}, "on_each_pair's_order": {"agree": 3, "disagree": 0}}, "all methods": {"on_each_member's_sign": {"agree": 3, "disagree": 0}, "on_each_pair's_order": {"agree": 3, "disagree": 0}}, "HSE06-D3(BJ) against r²SCAN+rVV10": {"on_each_member's_sign": {"agree": 3, "disagree": 0}, "on_each_pair's_order": {"agree": 3, "disagree": 0}, "mean_difference": 0.14, "mean_absolute_difference_as_percent_of_the_mean_size": 16.1, "mean_absolute_difference_in_changes_between_members_as_percent_of_their_mean_size": 13.7}, "rev-vdW-DF2 against r²SCAN+rVV10": {"on_each_member's_sign": {"agree": 3, "disagree": 0}, "on_each_pair's_order": {"agree": 3, "disagree": 0}, "mean_difference": -0.0733, "mean_absolute_difference_as_percent_of_the_mean_size": 8.4, "mean_absolute_difference_in_changes_between_members_as_percent_of_their_mean_size": 8.4}, "RPBE against r²SCAN+rVV10": {"on_each_member's_sign": {"agree": 3, "disagree": 0}, "on_each_pair's_order": {"agree": 3, "disagree": 0}, "mean_difference": 0.627, "mean_absolute_difference_as_percent_of_the_mean_size": 72.0, "mean_absolute_difference_in_changes_between_members_as_percent_of_their_mean_size": 6.9}}}, {"quantity": "the adsorption energy, in eV", "methods_and_checks": ["Plane-wave PAW DFT on slabs in VASP 6.6.1, with no zero-point terms. A learned potential proposed the structures, r²SCAN+rVV10 converged them, and any other method is a single point on those. Where 17 saddles from the same search were set against experiments, mostly for small molecules on silicon and metals, r²SCAN+rVV10's energy from the gas was off by 0.38 eV on average (70% of their mean size), and too low in 16. Against seven measured activation energies of eliminations from silanes, halodisilanes and germanes in the gas, r²SCAN+rVV10 with zero-point terms was off by 0.18 eV on average (8%), and missed our mark on the changes between like reactions (0.28 eV off, or about 100% of their mean size). On those molecules ωB97M-V (7%) and CCSD(T) (5%) met our marks. The highest step of one atom's removal didn't predict the measured activation energies of eight whole etches of Si and SiO₂, and missed our mark. Three of those, all by halogens or their atoms, had a stage for which no path to a stable product was found, and the other five were off by 0.8 eV on average (about 80%). These checks, and any counts of repeated searches, are from calculations in our DFT code, another code. The quickest 26 of 28 steps that were searched afresh in both codes had the same sort of outcome, though in one a search found only a part of the path. Their r²SCAN+rVV10 barriers and other energies differed by a mean 0.018 eV (under 2%), and by at most 0.05 eV but for two reaction energies (0.13 and 0.28 eV), whose searches probably found different products. The other 2 weren't compared. RPBE has no dispersion term, so can put a state that dispersion binds, as it does a large adsorbed molecule, far too high. The methods' agreement is therefore also counted without it."], "members": [{"member": "Br₂", "note": "Its own record lists a doubt. A search for the etchant's first reaction there has a record of its own. In the surface before the step F74 lies 2.4 Å under Si46, where it may not get directly from the gas. Earlier steps left its group in a pit, and the value includes the relief of any strain there.", "r²SCAN+rVV10": -0.24, "HSE06-D3(BJ)": -0.26, "rev-vdW-DF2": -0.22, "RPBE": 0.17}, {"member": "HCl", "note": "Its own record lists a doubt. In the surface before the step F74 lies 2.4 Å under Si46, where it may not get directly from the gas. Earlier steps left its group in a pit, and the value includes the relief of any strain there. The surface after the step has H78 on the far side of Si43 from the bond that parted.", "r²SCAN+rVV10": -0.12, "HSE06-D3(BJ)": -0.07, "rev-vdW-DF2": -0.09, "RPBE": 0.3}, {"member": "H₂O", "note": "Its own record lists a doubt. In the surface before the step F74 lies 2.4 Å under Si46, where it may not get directly from the gas. Earlier steps left its group in a pit, and the value includes the relief of any strain there.", "r²SCAN+rVV10": -0.45, "HSE06-D3(BJ)": -0.31, "rev-vdW-DF2": -0.37, "RPBE": 0.15}], "agreement": {"margin": 0.03, "all methods but RPBE": {"on_each_member's_sign": {"agree": 3, "disagree": 0}, "on_each_pair's_order": {"agree": 3, "disagree": 0}}, "all methods": {"on_each_member's_sign": {"agree": 0, "disagree": 3}, "on_each_pair's_order": {"agree": 2, "disagree": 0, "too_close_to_tell": 1}}, "HSE06-D3(BJ) against r²SCAN+rVV10": {"on_each_member's_sign": {"agree": 3, "disagree": 0}, "on_each_pair's_order": {"agree": 3, "disagree": 0}, "mean_difference": 0.0567, "mean_absolute_difference_as_percent_of_the_mean_size": 25.9, "mean_absolute_difference_in_changes_between_members_as_percent_of_their_mean_size": 48.5}, "rev-vdW-DF2 against r²SCAN+rVV10": {"on_each_member's_sign": {"agree": 3, "disagree": 0}, "on_each_pair's_order": {"agree": 3, "disagree": 0}, "mean_difference": 0.0433, "mean_absolute_difference_as_percent_of_the_mean_size": 16.0, "mean_absolute_difference_in_changes_between_members_as_percent_of_their_mean_size": 18.2}, "RPBE against r²SCAN+rVV10": {"on_each_member's_sign": {"agree": 0, "disagree": 3}, "on_each_pair's_order": {"agree": 2, "disagree": 0, "too_close_to_tell": 1}, "mean_difference": 0.477, "mean_absolute_difference_as_percent_of_the_mean_size": 176.5, "mean_absolute_difference_in_changes_between_members_as_percent_of_their_mean_size": 57.6}}}, {"quantity": "the reaction energy, in eV", "methods_and_checks": ["Plane-wave PAW DFT on slabs in VASP 6.6.1, with no zero-point terms. A learned potential proposed the structures, r²SCAN+rVV10 converged them, and any other method is a single point on those. Where 17 saddles from the same search were set against experiments, mostly for small molecules on silicon and metals, r²SCAN+rVV10's energy from the gas was off by 0.38 eV on average (70% of their mean size), and too low in 16. Against seven measured activation energies of eliminations from silanes, halodisilanes and germanes in the gas, r²SCAN+rVV10 with zero-point terms was off by 0.18 eV on average (8%), and missed our mark on the changes between like reactions (0.28 eV off, or about 100% of their mean size). On those molecules ωB97M-V (7%) and CCSD(T) (5%) met our marks. The highest step of one atom's removal didn't predict the measured activation energies of eight whole etches of Si and SiO₂, and missed our mark. Three of those, all by halogens or their atoms, had a stage for which no path to a stable product was found, and the other five were off by 0.8 eV on average (about 80%). These checks, and any counts of repeated searches, are from calculations in our DFT code, another code. The quickest 26 of 28 steps that were searched afresh in both codes had the same sort of outcome, though in one a search found only a part of the path. Their r²SCAN+rVV10 barriers and other energies differed by a mean 0.018 eV (under 2%), and by at most 0.05 eV but for two reaction energies (0.13 and 0.28 eV), whose searches probably found different products. The other 2 weren't compared. RPBE has no dispersion term, so can put a state that dispersion binds, as it does a large adsorbed molecule, far too high. The methods' agreement is therefore also counted without it."], "members": [{"member": "Br₂", "note": "Its own record lists a doubt. A search for the etchant's first reaction there has a record of its own. In the surface before the step F74 lies 2.4 Å under Si46, where it may not get directly from the gas. Earlier steps left its group in a pit, and the value includes the relief of any strain there.", "r²SCAN+rVV10": -2.5, "HSE06-D3(BJ)": -2.52, "rev-vdW-DF2": -2.35, "RPBE": -2.54}, {"member": "Cl₂", "note": "Its own record lists a doubt. A search for the etchant's first reaction there has a record of its own. In the surface before the step F74 lies 2.4 Å under Si46, where it may not get directly from the gas. Earlier steps left its group in a pit, and the value includes the relief of any strain there.", "r²SCAN+rVV10": -3.43, "HSE06-D3(BJ)": -3.37, "rev-vdW-DF2": -3.22, "RPBE": -3.47}, {"member": "HCl", "note": "Its own record lists a doubt. In the surface before the step F74 lies 2.4 Å under Si46, where it may not get directly from the gas. Earlier steps left its group in a pit, and the value includes the relief of any strain there. It's to the lowest product found. The path's own is -0.63 eV in r²SCAN+rVV10.", "r²SCAN+rVV10": -1.33, "HSE06-D3(BJ)": -1.35, "rev-vdW-DF2": -1.29, "RPBE": -1.93}, {"member": "H₂O", "note": "Its own record lists a doubt. In the surface before the step F74 lies 2.4 Å under Si46, where it may not get directly from the gas. Earlier steps left its group in a pit, and the value includes the relief of any strain there.", "r²SCAN+rVV10": -1.53, "HSE06-D3(BJ)": -1.52, "rev-vdW-DF2": -1.46, "RPBE": -2.05}], "agreement": {"margin": 0.03, "all methods but RPBE": {"on_each_member's_sign": {"agree": 4, "disagree": 0}, "on_each_pair's_order": {"agree": 6, "disagree": 0}}, "all methods": {"on_each_member's_sign": {"agree": 4, "disagree": 0}, "on_each_pair's_order": {"agree": 6, "disagree": 0}}, "HSE06-D3(BJ) against r²SCAN+rVV10": {"on_each_member's_sign": {"agree": 4, "disagree": 0}, "on_each_pair's_order": {"agree": 6, "disagree": 0}, "mean_difference": 0.0075, "mean_absolute_difference_as_percent_of_the_mean_size": 1.3, "mean_absolute_difference_in_changes_between_members_as_percent_of_their_mean_size": 3.7}, "rev-vdW-DF2 against r²SCAN+rVV10": {"on_each_member's_sign": {"agree": 4, "disagree": 0}, "on_each_pair's_order": {"agree": 6, "disagree": 0}, "mean_difference": 0.117, "mean_absolute_difference_as_percent_of_the_mean_size": 5.3, "mean_absolute_difference_in_changes_between_members_as_percent_of_their_mean_size": 8.1}, "RPBE against r²SCAN+rVV10": {"on_each_member's_sign": {"agree": 4, "disagree": 0}, "on_each_pair's_order": {"agree": 6, "disagree": 0}, "mean_difference": -0.3, "mean_absolute_difference_as_percent_of_the_mean_size": 13.7, "mean_absolute_difference_in_changes_between_members_as_percent_of_their_mean_size": 29.7}}}]}